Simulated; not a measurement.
{"formula": "Fe2Al4Si5O18", "space_group": "Cccm", "property": "electric field gradients and quadrupole couplings", "method": {"name": "r²SCAN+U (U = 2.5 eV on Fe)", "program": "dft", "known_error": "In our tests on 74 crystals, none a known magnet or with a U, 83 quadrupole couplings lay typically 10% from the measured ones, but small ones can be far off, and in four salts with nearly degenerate d orbitals Fe's Mössbauer splittings were mostly 1.6 to 3 times too large."}, "notes": ["The gradients are for atoms at rest. Vzz is the tensor's principal value of largest size. A coupling is the size of eQVzz/h, for the isotope's tabulated quadrupole moment Q (Stone, IAEA, INDC(NDS)-0833, 2021). A site's number counts its element's sites in the structure's order.", "The gradients are those of the magnetic state, whose order, uneven filling of the orbitals or slight distortion can give a site a gradient or an asymmetry that the structure's symmetry forbids. Where it makes a site's atoms differ, the largest is given. An NQR line leaves out the hyperfine field of that order, which would split it.", "The remaining notes are on the crystal's structure and ground state.", "In our tests on oxides, the gap in r²SCAN with a U missed measured ones by 0.5 eV on average, and was about as often too wide as too narrow.", "r²SCAN+U can choose the wrong magnetic order, or give one to a crystal that really has none."], "caution": "Some of these results are doubtful; see the notes after them.", "structure": {"cell": {"a": 9.861, "b": 17.274, "c": 9.303}, "sites": [["Fe", "8h", 0, 0.1632, 0.25], ["Al", "8k", 0.25, 0.25, 0.2497], ["Al", "8l", 0.193, 0.0498, 0], ["Si", "4a", 0, 0, 0.25], ["Si", "8l", 0.0793, 0.3097, 0], ["Si", "8l", 0.2334, 0.6346, 0], ["O", "8l", 0.0759, 0.6618, 0], ["O", "8l", 0.1867, 0.3784, 0], ["O", "8l", 0.2488, 0.5435, 0], ["O", "16m", 0.0851, 0.061, 0.1516], ["O", "16m", 0.1041, 0.2553, 0.1421], ["O", "16m", 0.1964, 0.1731, 0.3575]], "relaxed_in": "r²SCAN+U (U = 2.5 eV on Fe)", "starting_structure": "a measured one from the Crystallography Open Database"}, "values": {"sites": {"Fe": {"Vzz_1e21_V_per_m2": 16.8, "asymmetry": 0.53}, "Al1": {"Vzz_1e21_V_per_m2": 1.94, "asymmetry": 0.32, "Vzz_axis": "at 63° to its shortest bond (to O)", "isotope": "27Al", "quadrupole_coupling_size_MHz": 6.87, "highest_NQR_line_MHz": 2.02}, "Al2": {"Vzz_1e21_V_per_m2": -1.58, "asymmetry": 0.44, "Vzz_axis": "at 23° to its shortest bond (to O)", "isotope": "27Al", "quadrupole_coupling_size_MHz": 5.59, "highest_NQR_line_MHz": 1.62}, "Si1": {"Vzz_1e21_V_per_m2": 1.65, "asymmetry": 0.62}, "Si2": {"Vzz_1e21_V_per_m2": -1.25, "asymmetry": 0.13}, "Si3": {"Vzz_1e21_V_per_m2": -2.4, "asymmetry": 0.62}, "O1": {"Vzz_1e21_V_per_m2": 9.88, "asymmetry": 0.02, "isotope": "17O", "quadrupole_coupling_size_MHz": 6.12, "highest_NQR_line_MHz": 1.84}, "O2": {"Vzz_1e21_V_per_m2": 7.4, "asymmetry": 0.0, "isotope": "17O", "quadrupole_coupling_size_MHz": 4.58, "highest_NQR_line_MHz": 1.37}, "O3": {"Vzz_1e21_V_per_m2": 7.21, "asymmetry": 0.09, "isotope": "17O", "quadrupole_coupling_size_MHz": 4.46, "highest_NQR_line_MHz": 1.34}, "O4": {"Vzz_1e21_V_per_m2": -5.42, "asymmetry": 0.97, "isotope": "17O", "quadrupole_coupling_size_MHz": 3.35, "highest_NQR_line_MHz": 0.891}, "O5": {"Vzz_1e21_V_per_m2": 5.67, "asymmetry": 0.92, "isotope": "17O", "quadrupole_coupling_size_MHz": 3.51, "highest_NQR_line_MHz": 0.941}, "O6": {"Vzz_1e21_V_per_m2": 5.81, "asymmetry": 0.91, "isotope": "17O", "quadrupole_coupling_size_MHz": 3.6, "highest_NQR_line_MHz": 0.966}}}, "ground_state": {"method": "r²SCAN+U", "program": "dft", "energy_above_hull_meV_per_atom": 6, "magnetic_order": "antiferromagnetic", "kind_of_order_is_decided_in_this_method": false}, "notes_on_the_results": {"notes": ["By Löwdin's projections, Al1's p orbital along the axis of Vzz holds 0.36 electrons, and the two across it 0.41 each on average; Al2's p orbital along the axis of Vzz holds 0.38 electrons, and the two across it 0.37 each on average. These counts move charge from anions to cations, so they compare only between sites with like neighbours, and to about 0.03 electron. In our tests an imbalance of under 0.2 electron followed the gradient poorly.", "Where the asymmetry is near 1, Vzz's sign and axis say little.", "The remaining notes are on the crystal's structure and ground state.", "The magnetic order is undecided, since the lowest states are too close to rank with confidence.", "The gap depends on the order: in r²SCAN+U and on the same k-points, another state, with a net moment of 4.0 μB per formula unit, has a gap that is 0.16 eV narrower.", "The electrons with a U may settle in several states, and this is the lowest that a search found in this cell."]}, "run_times": {"this_property": ["r²SCAN+U single point with electric field gradients (58 atoms, 72 k-points, spin-polarised): 1.7 min on 16 vCPUs (AMD EPYC).", "r²SCAN+U single point (58 atoms, 72 k-points, spin-polarised): 2.2 min on 16 vCPUs (AMD EPYC).", "Together these used 64 vCPU-minutes."]}}